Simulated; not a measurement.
{"defect": "one of the stack's own Si–Si bonds", "passivant": "2 F", "place": "1.6 Å into the Si₀.₅Ge₀.₅ from interface 1, strained Si₀.₅Ge₀.₅(001) under SiO₂", "stack": "SiO₂ on strained Si₀.₅Ge₀.₅(001)", "series": ["the passivants of one bond (at Si89–Si104, one of the stack's own Si–Si bonds) in a stack of SiO₂ on strained Si₀.₅Ge₀.₅(001), by the passivant"], "model": "The clean cell has 208 atoms and is 10.9 × 10.9 Å in the plane. It repeats 18 Å of Si₀.₅Ge₀.₅ and 12 Å of amorphous SiO₂, with no vacuum. In the plane the Si₀.₅Ge₀.₅ has r²SCAN's lattice constant of Si (a = 5.444 Å). The alloy is ordered, but its atoms that bond to the film's anions are all Si, and so are those that bear H. Its band edges are those of a 16-atom cell, which in r²SCAN lay within 0.06 eV (about 10% of the gap) of the mean of six random 64-atom ones. The film is one small, fully bonded network of about 2.2 g/cm³, which stands in for the glass. The channel's atoms with one, two and three bonds to O number 2, 5 and 2 at interface 1, and 2, 5 and 0 at interface 2. The cell has the bonds of a model of SiO₂ on Si(001). That is one of 48 networks that were annealed by switching bonds under a model of springs, with six H atoms on chosen sorts of site. The learned potential PET-MAD relaxed the lowest, and r²SCAN chose among eight for a low energy, a clean gap, a small field in the channel and a usual density. The cell was aged until 47 anneals and pushes with PET-MAD proposed nothing that r²SCAN put 0.01 eV lower. r²SCAN then relaxed its atoms and its period. A real interface has many local structures, and this is only one. The disorder of so small a cell leaves a built-in field of about 0.5 V/nm in the film, in HSE06, which shifts its levels with depth.", "method": "Plane-wave PAW DFT in our DFT code, with waves that fade out about a cutoff of 510 eV and end at 561, the one k-point (¼, ¼, ¼) and 0.01 eV of Gaussian smearing. The meta-GGA r²SCAN and the screened hybrid HSE06 each relaxed all the atoms, at a fixed lattice. The learned potential PET-MAD, which knows no charge, relaxed 44 starts of the bare defect and 100 with the passivant, and proposed their forms. Rough neutral single points, and then the relaxed states' orbitals, suggested which charges could be stable with the Fermi level between about -1.6 and 2.5 eV on HSE06's scale below. No charge past ±4 was tried, nor past ±2 in a cell that differs from the clean one only by an O atom or an added H. r²SCAN relaxed the likeliest forms, and any that were built by rule, with the charge +3, +2, +1 or 0 when bare and +2, +1 or 0 with the passivant. In each charge that the bare defect or the passivated one held, it also relaxed any new form among the lowest two that another learned potential found from those forms and 32 or more distortions. For the bare and the passivated defect that search had two rounds, whose starts and forms are counted together, repeats included. The second had more and other distortions, and handed up to twice as many forms to r²SCAN. HSE06 relaxed the lowest of them, and further starts. Each charge's lowest state was then solved again with a free spin and a search for lower electronic states. A charge counts only if it stays at the defect, and its periodic images are removed by this study's own solution of Komsa and Pasquarello's model for layered dielectrics. The single points are only of the charges that HSE06 holds. So small a cell can't show a shallow level. A layer's band edges are calculated apart, in the same functional on a k-mesh, and lined up by the potential at its inner atoms. They are the bulk material's, and lack a thin layer's confinement, though a monolayer's are those of the lone sheet. A crystal's have r²SCAN's shift from spin–orbit coupling, which nothing else has, and a glass's lie in the tails of its bands. No energy has vibrations or temperature.", "known_errors": "Against 10 measured activation energies of H₂'s reaction with dangling bonds and of the H's loss, with zero-point terms, HSE06 was 0.35 eV off on average (16% of their size). That missed our marks, but beat predicting no change between like cases. The others' mean misses were: HISS 0.36 eV (17%), r²SCAN 0.39 eV (18%). At the Si and Ge of a channel, its barriers counted from H₂ in the gas were on average 0.33 eV too low (21%), and its energies to free an H atom 0.48 eV too high (18%). Some of the measured barriers count from H₂ dissolved in the oxide, which could move that first error by 0.1 eV (6%) either way. Those are all in Si, SiGe, SiC or SiO₂, and no other material's, passivant's or step's energy was checked. r²SCAN's anharmonic X–H stretches were on average 2.6% from 12 measured ones, some of them on free surfaces. That failed our check, as it did no better between like cases than predicting no change. Against 10 measured levels of dangling bonds at Si and SiC under SiO₂, HSE06 was 0.58 eV off on average (28% of the gap). That failed our check, as it did no better between like cases than predicting no change. On Si its +1/0 levels were on average 0.31 eV too low (28%), and its 0/−1 levels 0.13 eV too high (12%). On SiC those of a C adatom over a second-layer C, which may not be the measured centre, were 2.01 eV too high (62%). Against 46 measured levels of main-group defects in bulk crystals, placed in the middle of such stacks' channels, HSE06 gave a value for 43, and was 0.13 eV off on average (7% of the gap). That missed our marks, but beat predicting no change between like cases. Against 24 measured levels of transition metals placed likewise, HSE06 was 0.18 eV off on average (13% of the gap). That passed our check. Against 9 measured levels in insulators, which are less surely assigned, HSE06 gave a value for 7, and was 0.54 eV off on average (8% of the insulator's calculated gap), mostly too low. That missed our marks, but beat predicting no change between like cases. Against 36 measured valence offsets at insulators, HSE06 was 0.73 eV off on average (36% of their size), mostly too low. That missed our marks, but beat predicting no change between like cases. HSE06's isotropic hyperfine couplings were a median of 22% from 9 measured ones. That missed our marks, but beat predicting no change between like cases. This stack's HSE06 barrier for electrons from Si₀.₅Ge₀.₅ into amorphous SiO₂, as a mean over its interfaces, is 0.70 eV (23%) under one laboratory's measurement. A 4×4 k-mesh moved r²SCAN's formation energies of seven defects by up to 0.03 eV (about 1%) in a stack on Si that is 12 Å wide, and a Si vacancy's by 0.18 eV (about 5%) in one of 11 Å. The search for forms had one round unless the method says two, and it can miss a lower one, above all in a glass. After one round, a harder search put some charge over 0.1 eV lower in r²SCAN in 18 of 70 random defects, by 0.55 eV on average (19% of those formation energies) and up to 1.3. After two, a third round did so in 8 of 50 others, by 0.47 eV on average (23% of those formation energies) and up to 1.0. A state with fewer than two unpaired electrons had our DFT code's light search for lower electronic states, and its standard one lowered none of 180 such states. In 139 defects, VASP's r²SCAN levels on the same structures differed by 0.02 eV on average (0.8% of the first layer's HSE06 gap). In 73 cases drawn at random, a wider search from another seed found a passivated form over 0.1 eV lower in r²SCAN for 21, by up to 3.44 eV (74% of its binding energy). In 69 cases, VASP's r²SCAN binding energy on the same structures differed by 0.03 eV on average (0.5%).", "notes": ["The lone interstitial: In HSE06's charge +1 it brings the new bonds Si55–F209 and Si64–F209. In HSE06's charge −1 it brings the new bond Si55–F209.", "At a level outside the gap of Si₀.₅Ge₀.₅, one of the two charges would in time give its carrier to those bands. It stays at the defect here, since this thin cell's gap is wider or its own atoms hold it.", "With the passivant: In charge 0 it lies 0.6 Å into the Si₀.₅Ge₀.₅ from interface 1, strained Si₀.₅Ge₀.₅(001) under SiO₂."], "conventions": "Edges, levels and orbitals count from each functional's own valence edge of Si₀.₅Ge₀.₅, where that layer comes nearest to the bare defect, though a lone interstitial inside that layer counts from the edge at its own place. A built-in field makes that edge vary with depth, which moves any energy that changes the charge. A binding energy is what it takes to remove the passivant, and a reaction energy is negative where passivation gives energy off. An energy at an edge or at mid-gap has the Fermi level there in Si₀.₅Ge₀.₅, and each defect in its lowest held charge. Atoms keep their numbers in the clean stack, added ones follow those, and z runs across the layers. Each near atom is at its periodic image nearest the defect, so a bond may cross the cell's edge. An IAO charge is an atom's charge in our DFT code's intrinsic atomic orbitals.", "band_edges_eV": {"HSE06": {"Si₀.₅Ge₀.₅": {"valence": 0.0, "conduction": 0.74}, "amorphous SiO₂": {"valence": -3.99, "conduction": 3.48}}, "HISS": {"Si₀.₅Ge₀.₅": {"valence": 0.0, "conduction": 0.98}, "amorphous SiO₂": {"valence": -4.53, "conduction": 4.01}}, "TASK": {"Si₀.₅Ge₀.₅": {"valence": 0.0, "conduction": 0.72}, "amorphous SiO₂": {"valence": -3.8, "conduction": 4.7}}, "r²SCAN": {"Si₀.₅Ge₀.₅": {"valence": 0.0, "conduction": 0.42}, "amorphous SiO₂": {"valence": -3.37, "conduction": 2.99}}, "G₀W₀ from HSE06, in the bulk crystal, on HSE06's scale, with no like correction to the defect's levels": {"known_error": "G₀W₀'s edges aren't shown to be better than the hybrids'. It has no vertex terms or vibrations, its gap of Si is 1.41 eV, or 26% over the 1.12 measured at room temperature, and a start from r²SCAN made seven crystals' gaps 6 to 15% narrower.", "Si₀.₅Ge₀.₅": {"valence": -0.55, "conduction": 0.43}}}, "binding_energy_eV": {"against 2 free F atoms": {"with both in charge +1": {"HSE06": 9.6, "HISS": 9.97, "r²SCAN": 10.14}, "with both in charge 0": {"HSE06": 9.26, "HISS": 9.53, "r²SCAN": 9.81}, "at the valence edge": {"HSE06": 9.26, "HISS": 9.53, "r²SCAN": 9.81}, "at mid-gap": {"HSE06": 9.26, "HISS": 9.53, "r²SCAN": 9.81}, "at the conduction edge": {"HSE06": 9.26, "HISS": 9.53, "r²SCAN": 9.81}}, "against 2 separate atoms of interstitial F, as found at one place 8.4 Å into the Si₀.₅Ge₀.₅": {"at the valence edge, where HSE06 gives that the charge +1": {"HSE06": 3.55, "r²SCAN": 4.04}, "at mid-gap, where HSE06 gives that the charge −1": {"HSE06": 4.25, "r²SCAN": 4.17}, "at the conduction edge, where HSE06 gives that the charge −1": {"HSE06": 3.51, "r²SCAN": 3.75}}}, "reaction_energy_at_mid-gap_eV": {"exchanging atoms with F₂ molecules": {"HSE06": -7.7, "HISS": -8.23, "r²SCAN": -8.1}, "from 2 HF, giving off H₂": {"HSE06": -1.89, "HISS": -2.15, "r²SCAN": -2.46}}, "effect on the gap of Si₀.₅Ge₀.₅": {"bare, it is neutral across the gap; with the passivant, it is neutral across the gap": ["HSE06", "HISS", "TASK", "r²SCAN"]}, "lowest_held_charges_as_the_Fermi_level_rises_through_that_gap": {"bare": {"HSE06": ["0"], "HISS": ["0"], "TASK": ["0"], "r²SCAN": ["0"]}, "passivated": {"HSE06": ["0"], "HISS": ["0"], "TASK": ["0"], "r²SCAN": ["0"]}}, "charge_transition_levels_eV": {"bare": {"+1/0": {"HSE06": -1.39, "HISS": -1.3, "TASK": -1.94, "r²SCAN": -1.56}}, "passivated": {"+2/+1, which are never the lowest together in HSE06": {"HSE06": -0.52, "HISS": -0.49, "TASK": -0.74}, "+2/0": {"HSE06": -0.78, "HISS": -0.68, "TASK": -0.95}, "+1/0, which are never the lowest together in HSE06": {"HSE06": -1.04, "HISS": -0.86, "TASK": -1.15, "r²SCAN": -1.24}}}, "agreement_of_the_functionals": {"spread_of_the_binding_energy_at_mid-gap": "0.55 eV, or 6% of HSE06's binding energy", "all_give_the_reaction_with_the_elements_one_sign": true}, "bare_at_mid-gap_in_HSE06": [{"charge": "0", "net_spin_moment_mu_B": 0, "atoms": [{"atom": "Si89", "bonds_angstrom": {"O107": 1.636, "Si83": 2.307, "Si104": 2.331, "Ge86": 2.37}, "bond_angles_degrees": [102.7, 103.2, 104.9, 110.4, 112.5, 121.8], "iao_charge": 0.49, "iao_charge_in_the_clean_stack": 0.49}, {"atom": "Si104", "bonds_angstrom": {"O196": 1.64, "O144": 1.65, "Si96": 2.306, "Si89": 2.331}, "bond_angles_degrees": [104.4, 107.4, 107.4, 108.0, 109.8, 119.7], "iao_charge": 1.02, "iao_charge_in_the_clean_stack": 1.02}], "distances_across_the_defect_angstrom": {"Si89–Si104": 2.33}, "largest_move_of_a_host_atom_angstrom": {"within 5 Å": 0.01, "beyond": 0.01}, "included_correction_for_periodic_images_eV": 0.0}], "passivated_in_HSE06": [{"charge": "+2", "net_spin_moment_mu_B": 0, "atoms": [{"atom": "F209", "bonds_angstrom": {"Si104": 1.711, "Si89": 1.823}, "bond_angles_degrees": [133.2], "iao_charge": -0.45}, {"atom": "F210", "bonds_angstrom": {"Si125": 1.603}, "iao_charge": -0.54}, {"atom": "Si89", "bonds_angstrom": {"O107": 1.6, "F209": 1.823, "Si83": 2.274, "Ge86": 2.327}, "bond_angles_degrees": [90.0, 102.6, 106.4, 114.2, 117.9, 121.6], "iao_charge": 0.95, "iao_charge_in_the_clean_stack": 0.49}, {"atom": "Si104", "bonds_angstrom": {"O196": 1.598, "O144": 1.607, "F209": 1.711, "Si96": 2.291}, "bond_angles_degrees": [97.4, 101.0, 105.1, 115.6, 116.6, 116.8], "iao_charge": 1.46, "iao_charge_in_the_clean_stack": 1.02}, {"atom": "Ge103", "bonds_angstrom": {"Si96": 2.33, "Ge95": 2.365, "Si105": 2.446}, "bond_angles_degrees": [104.8, 122.8, 127.5], "iao_charge": 0.15, "iao_charge_in_the_clean_stack": -0.24}, {"atom": "Si125", "bonds_angstrom": {"O201": 1.588, "F210": 1.603, "O152": 1.614, "O191": 1.617}, "bond_angles_degrees": [101.9, 104.0, 109.0, 109.3, 114.3, 117.2], "iao_charge": 1.9, "iao_charge_in_the_clean_stack": 1.51}], "distances_across_the_defect_angstrom": {"Si89–Si104": 3.24}, "new_bonds_angstrom": {"Si89–F209": 1.82, "Si104–F209": 1.71, "Si125–F210": 1.6}, "broken_bonds_angstrom": {"Si89–Si104": 3.24, "Ge103–Si125": 3.82}, "largest_move_of_a_host_atom_angstrom": {"within 5 Å": 0.86, "beyond": 0.42}, "localised_orbitals": [{"eV": -0.19, "spin": "both", "filling": 0.0, "share_on_the_near_atoms": 0.57, "largest_shares": {"Ge103": 0.41}}], "included_correction_for_periodic_images_eV": 0.13}, {"charge": "+1", "net_spin_moment_mu_B": 1, "atoms": [{"atom": "F209", "bonds_angstrom": {"Si104": 1.724, "Si89": 1.806}, "bond_angles_degrees": [132.4], "iao_charge": -0.45}, {"atom": "F210", "bonds_angstrom": {"Si125": 1.592}, "iao_charge": -0.54}, {"atom": "Si89", "bonds_angstrom": {"O107": 1.601, "F209": 1.806, "Si83": 2.275, "Ge86": 2.331}, "bond_angles_degrees": [90.3, 102.9, 105.5, 114.2, 118.3, 121.7], "iao_charge": 0.96, "iao_charge_in_the_clean_stack": 0.49}, {"atom": "Si104", "bonds_angstrom": {"O196": 1.604, "O144": 1.613, "F209": 1.724, "Si96": 2.287}, "bond_angles_degrees": [96.3, 102.4, 104.1, 114.9, 117.0, 117.6], "iao_charge": 1.44, "iao_charge_in_the_clean_stack": 1.02}, {"atom": "Ge103", "bonds_angstrom": {"Si96": 2.333, "Ge95": 2.381, "Si105": 2.416}, "bond_angles_degrees": [102.4, 115.6, 119.4], "iao_charge": -0.14, "iao_charge_in_the_clean_stack": -0.24}, {"atom": "Si125", "bonds_angstrom": {"F210": 1.592, "O201": 1.599, "O191": 1.618, "O152": 1.619}, "bond_angles_degrees": [102.4, 104.2, 110.6, 111.5, 111.7, 115.5], "iao_charge": 1.89, "iao_charge_in_the_clean_stack": 1.51}], "distances_across_the_defect_angstrom": {"Si89–Si104": 3.23}, "new_bonds_angstrom": {"Si89–F209": 1.81, "Si104–F209": 1.72, "Si125–F210": 1.59}, "broken_bonds_angstrom": {"Si89–Si104": 3.23, "Ge103–Si125": 3.56}, "largest_move_of_a_host_atom_angstrom": {"within 5 Å": 1.07, "beyond": 0.59}, "hirshfeld_spins": {"Ge103": 0.52}, "hyperfine_couplings_MHz": [{"atom": "F210", "isotope": "F-19", "isotropic": 122.8, "principal_values": [96.4, 97.2, 174.9]}, {"atom": "Ge103", "isotope": "Ge-73", "isotropic": -112.8, "principal_values": [-168.8, -85.2, -84.3]}, {"atom": "Si87", "isotope": "Si-29", "isotropic": -35.5, "principal_values": [-44.4, -31.7, -30.5]}, {"atom": "Si105", "isotope": "Si-29", "isotropic": 18.1, "principal_values": [10.5, 21.3, 22.4]}], "localised_orbitals": [{"eV": 0.49, "spin": "down", "filling": 0.0, "share_on_the_near_atoms": 0.58, "largest_shares": {"Ge103": 0.38, "Si96": 0.06}}], "included_correction_for_periodic_images_eV": 0.04}, {"charge": "0", "net_spin_moment_mu_B": 0, "atoms": [{"atom": "F209", "bonds_angstrom": {"Si89": 1.619}, "iao_charge": -0.54}, {"atom": "F210", "bonds_angstrom": {"Si104": 1.593}, "iao_charge": -0.54}, {"atom": "Si89", "bonds_angstrom": {"O107": 1.606, "F209": 1.619, "Si83": 2.285, "Ge86": 2.334}, "bond_angles_degrees": [103.0, 104.9, 108.9, 111.1, 111.7, 116.5], "iao_charge": 1.12, "iao_charge_in_the_clean_stack": 0.49}, {"atom": "Si104", "bonds_angstrom": {"F210": 1.593, "O144": 1.626, "O196": 1.63, "Ge103": 2.313}, "bond_angles_degrees": [101.1, 101.2, 104.8, 107.2, 118.3, 120.8], "iao_charge": 1.51, "iao_charge_in_the_clean_stack": 1.02}, {"atom": "Ge95", "bonds_angstrom": {"Si85": 2.366, "Si98": 2.388, "Ge84": 2.407, "Si96": 2.419}, "bond_angles_degrees": [94.7, 102.2, 102.8, 108.6, 113.9, 134.2], "iao_charge": -0.2, "iao_charge_in_the_clean_stack": -0.16}, {"atom": "Ge103", "bonds_angstrom": {"Si104": 2.313, "Si105": 2.363, "Si96": 2.37, "Si125": 2.41}, "bond_angles_degrees": [98.1, 99.8, 104.0, 110.1, 118.4, 121.2], "iao_charge": -0.4, "iao_charge_in_the_clean_stack": -0.24}, {"atom": "Si96", "bonds_angstrom": {"Ge103": 2.37, "Si87": 2.396, "Ge95": 2.419, "Ge88": 2.44}, "bond_angles_degrees": [96.6, 105.9, 107.5, 110.3, 110.4, 125.4], "iao_charge": 0.1, "iao_charge_in_the_clean_stack": -0.06}], "distances_across_the_defect_angstrom": {"Si89–Si104": 3.86}, "new_bonds_angstrom": {"Si89–F209": 1.62, "Ge95–Si96": 2.42, "Ge103–Si104": 2.31, "Si104–F210": 1.59}, "broken_bonds_angstrom": {"Si89–Si104": 3.86, "Ge95–Ge103": 3.58, "Si96–Si104": 3.69}, "largest_move_of_a_host_atom_angstrom": {"within 5 Å": 1.5, "beyond": 0.42}, "included_correction_for_periodic_images_eV": 0.0, "near_atoms_angstrom": {"Si104": [-0.74, -0.3, 1.01], "O144": [-1.0, 1.15, 0.32], "O196": [0.78, -0.89, 1.03], "F209": [0.35, -0.38, -1.54], "Si89": [1.4, 0.75, -2.03], "O107": [2.04, 1.46, -0.74], "F210": [-1.01, -0.07, 2.56], "Ge103": [-2.15, -2.09, 0.57], "Si101": [-2.11, 2.24, -0.22], "Si131": [1.36, -2.15, 1.9], "Si96": [-1.93, -2.43, -1.76], "Si97": [2.14, 2.87, 0.06], "Ge86": [0.12, 2.26, -3.26], "Si87": [-2.62, -0.48, -2.96], "O204": [1.68, -1.58, 3.38], "O173": [-0.06, 2.29, 3.48], "O174": [-3.73, 0.24, 2.2], "Ge88": [0.09, -3.23, -2.89], "Si83": [2.96, -0.45, -3.19], "Si125": [-1.29, -3.69, 2.16], "Si105": [-4.15, -1.14, 1.38], "Si134": [1.58, -0.3, 4.39], "O179": [0.05, 0.01, 4.82], "Si122": [-0.81, 1.37, 4.6], "O169": [-2.38, 1.1, 4.34], "Si135": [-3.82, 0.69, 3.75], "Ge95": [-3.6, -4.17, -1.95], "Si85": [-2.47, 5.02, -3.13], "Ge84": [-5.32, -3.07, -3.22], "Si98": [-5.12, -5.19, -0.41]}}], "higher_forms_with_the_passivant": {"charge 0": {"r²SCAN": [{"eV_higher": 0.87, "net_spin_moment_mu_B": 0, "new_bonds_angstrom": {"Si89–F210": 1.62, "Si104–F209": 1.62}, "broken_bonds_angstrom": {"Si89–Si104": 3.68}}, {"eV_higher": 1.05, "net_spin_moment_mu_B": 0, "new_bonds_angstrom": {"Si89–F209": 1.79, "Si104–F209": 1.75, "Si125–F210": 1.6}, "broken_bonds_angstrom": {"Si89–Si104": 3.22, "Ge103–Si125": 3.21}}, {"eV_higher": 1.25, "net_spin_moment_mu_B": 0, "new_bonds_angstrom": {"Si89–F209": 1.64, "Si104–F210": 1.62}, "broken_bonds_angstrom": {"Si89–Si104": 3.78}}, {"eV_higher": 1.33, "net_spin_moment_mu_B": 0, "new_bonds_angstrom": {"Si89–F210": 1.63, "Si104–F209": 1.6}, "broken_bonds_angstrom": {"Si89–Si104": 3.51}}]}}, "charges_tried_and_not_held_with_the_passivant": {"r²SCAN": {"+2": "a hole lay in the stack's own filled states, wholly or in part"}}, "run_times": ["r²SCAN relaxation in our DFT code, 44 runs (208 to 209 atoms): 54 to 904 s each on 16 vCPUs (AMD EPYC, AMD EPYC 9755, Intel Xeon, Intel Xeon 6975P-C).", "search of the defect's forms with the learned potential PET-MAD, 6 runs (208 to 210 atoms): 115 to 608 s each on 16 vCPUs (AMD EPYC, Intel Xeon).", "r²SCAN single point with a search for lower states in our DFT code, 7 runs (208 to 209 atoms): 113 to 633 s each on 16 vCPUs (AMD EPYC, Intel Xeon, Intel Xeon 6975P-C).", "r²SCAN rough single points on the proposed forms in our DFT code, 11 runs (208 to 210 atoms): 80 to 398 s each on 16 vCPUs (AMD EPYC, AMD EPYC 9755, Intel Xeon).", "relaxations with a learned potential, and not DFT, 15 runs (208 to 210 atoms): 4 to 12 s each on one shared H100.", "HSE06 relaxation in our DFT code, 11 runs (208 to 209 atoms): 239 to 5,089 s each on 16 vCPUs (AMD EPYC, AMD EPYC 9755, Intel Xeon, Intel Xeon 6975P-C).", "HSE06 single point with a search for lower states in our DFT code (208 atoms): 31 s on one H200.", "HSE06 single point with a search for lower states in our DFT code, 6 runs (208 to 210 atoms): 34 to 46 s each on one H100.", "HISS single point with a search for lower states in our DFT code, 6 runs (208 to 210 atoms): 48 to 64 s each on one H100.", "TASK single point with a search for lower states in our DFT code, 5 runs (208 to 210 atoms): 12 to 28 s each on one H100.", "TASK single point with a search for lower states in our DFT code (208 atoms): 99 s on 16 vCPUs (AMD EPYC).", "r²SCAN relaxation in our DFT code, 18 runs (208 to 210 atoms): 12 to 24 s each on one H100.", "r²SCAN single point with a search for lower states in our DFT code, 4 runs (210 atoms): 12 to 21 s each on one H100.", "HSE06 relaxation in our DFT code, 3 runs (210 atoms): 23 to 29 s each on one H100.", "HSE06 single point with a search for lower states in our DFT code, 3 runs (209 atoms): 578 to 1,014 s each on 32 vCPUs (AMD EPYC, Intel Xeon)."]}